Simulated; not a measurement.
{"formula": "Ba5Pd2Sn", "space_group": "I4/mcm", "property": "relaxed structure and formation energy", "method": {"name": "r²SCAN", "program": "dft", "known_error": "On alloys and other crystals with few anions or none in our tests, it missed measured formation enthalpies by 0.05 eV per atom and volumes by 1.5% on average. Its competing phases and elements may have used any of our builds. Put on one zero, their energies agreed within 0.13 meV per atom in nine of ten, but about one magnetic run in fifty ended in another state."}, "notes": ["A learned potential took the relaxation's first steps, and DFT finished it. No distortion of lower symmetry was looked for, except any that an order of spins or orbitals brings, so the crystal may be unstable against one.", "The values with spin–orbit coupling rest on a further run, with no atom moved and the spins started along c. All the others leave it out.", "The hull is built from a list of measured and predicted phases of these elements, in the same method. Most of those were relaxed by a learned potential and then loosely by DFT, which in a few left the potential's cell as it was.", "In our tests the cohesive energies of 22 transition metals missed by 0.4 eV per atom on average, and a compound carries its elements' errors in proportion.", "The states at the Fermi level are averaged over about 0.1 eV.", "A label such as Ba1 counts that element's sites, in the structure's order.", "The formation energy is relative to bcc Ba, fcc Pd (ferromagnetic in r²SCAN, unlike the real metal; the moments lower that metal by about 10 meV per Pd atom) and grey Sn.", "Our list of phases has no other structure of this formula, so none was compared.", "r²SCAN puts grey tin, the reference for Sn, about 0.1 eV per atom too far below white tin, the metal (against the real difference in Mehl et al., arXiv:2010.07168). So a metal's formation energy can be about 0.1 eV too high for each Sn atom, as our fit to measured intermetallics also finds, with a wide scatter. That changes its energy above the hull only where elemental Sn is a competing phase."], "caution": "Some of these results are doubtful; see the notes after them.", "values": {"formation_energy_eV_per_atom": -0.584, "energy_above_hull_meV_per_atom": 21, "cohesive_energy_eV_per_atom": 3.29, "band_gap_eV": 0.0, "states_at_fermi_level_per_eV_per_atom": 0.79, "unenhanced_sommerfeld_coefficient_mJ_per_K2_per_mol_of_atoms": 1.85, "density_g_per_cm3": 5.58, "volume_Å3_per_atom": 37.86, "magnetic_order": "ferromagnetic", "kind_of_order_is_decided_in_this_method": false, "net_moment_μB_per_formula_unit": 0.41, "formation_energy_with_spin_orbit_eV_per_atom": -0.583, "band_gap_with_spin_orbit_eV": 0.0, "states_at_fermi_level_with_spin_orbit_per_eV_per_atom": 0.79, "dimensions_of_bonding": 3, "is_polar": false, "nearest_neighbours_Å": {"Pd–Pd": 2.89, "Ba–Pd": 3.36, "Ba–Sn": 3.7}, "neighbours": {"Ba1": "4 Pd at 3.51 Å, 8 Ba at 3.91 Å and 2 Sn at 3.96 Å", "Ba2": "3 Pd (2 at 3.36 and 1 at 3.42 Å), 2 Sn at 3.70 Å and 4 Ba (2 at 3.91, 1 at 4.06 and 1 at 4.21 Å)", "Pd": "1 Pd at 2.89 Å and 8 Ba (4 at 3.36, 2 at 3.42 and 2 at 3.51 Å)", "Sn": "10 Ba (8 at 3.70 and 2 at 3.96 Å)"}, "lowest_mixture_of_other_formulas": [{"formula": "Ba2Pd", "space_group": "R3m", "share_of_atoms": 0.375, "formation_energy_eV_per_atom": -0.452, "structure_is_from": "OQMD"}, {"formula": "Ba2Sn", "space_group": "Pnma", "share_of_atoms": 0.375, "formation_energy_eV_per_atom": -0.769, "structure_is_from": "the Materials Project"}, {"formula": "BaPd", "space_group": "P6_3/mmc", "share_of_atoms": 0.25, "formation_energy_eV_per_atom": -0.589, "structure_is_from": "the Materials Project"}], "energy_above_that_mixture_meV_per_atom": 21}, "structure": {"cell": {"a": 8.75, "c": 15.824}, "sites": [["Ba", "4c", 0, 0, 0], ["Ba", "16l", 0.1701, 0.6701, 0.1378], ["Pd", "8h", 0.3833, 0.8833, 0], ["Sn", "4a", 0, 0, 0.25]], "relaxed_in": "r²SCAN", "before_relaxation": {"source": "a calculated one from the Alexandria database", "space_group": "I4/mcm", "cell": {"a": 8.788, "c": 16.106}, "sites": [["Ba", "4c", 0, 0, 0], ["Ba", "16l", 0.1715, 0.6715, 0.1367], ["Pd", "8h", 0.3815, 0.8815, 0], ["Sn", "4a", 0, 0, 0.25]]}}, "notes_on_the_results": {"notes": ["The relaxed crystal is itself among the listed phases, one from Alexandria.", "The magnetic order is undecided, since a rougher run with opposed spins, which are slight within the atomic spheres, ended near or below parallel spins and wasn't followed up. DFT often gives a metal weak moments that the real one lacks, so this one's may not be real."]}, "run_times": {"relaxation_and_ground_state": ["The learned potential PET-MAD, first guess at the structure, which DFT may not use (16 atoms): 14 s on 4 vCPUs (AMD EPYC).", "r²SCAN single point, 3 runs (16 atoms): from 18 s (75 k-points, light settings) to 46 s (4×4×4 k-mesh, spin-polarised, light settings) on 4 vCPUs (AMD EPYC), summing to 91 s.", "r²SCAN single point, 7 runs (spin-polarised, light settings): from 11 s (16 atoms, 75 k-points) to 40 s (32 atoms, 32 k-points) on 16 vCPUs (AMD EPYC), summing to 2.7 min.", "r²SCAN relaxation, 4 runs (16 atoms): from 8 s (144 k-points, 2 steps) to 41 s (75 k-points, spin-polarised, 7 steps) on 16 vCPUs (AMD EPYC), summing to 1.7 min.", "r²SCAN single point with band energies (16 atoms, 144 k-points, bands at 61 k-points, spin-polarised): 53 s on 16 vCPUs (AMD EPYC).", "r²SCAN single point with density of states (16 atoms, 32 k-points, 256-point k-mesh for the density of states, spin-polarised): 31 s on 16 vCPUs (AMD EPYC).", "r²SCAN+SOC single point with density of states (16 atoms, 32 k-points, 256-point k-mesh for the density of states): 80 s on 16 vCPUs (AMD EPYC).", "Together these used 2.0 vCPU-hours."]}}